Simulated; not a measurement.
{"formula": "CaScSi3O8(OH)", "space_group": "P-1", "property": "dielectric response", "method": {"name": "r²SCAN perturbation theory, at 0 K", "program": "dft", "known_error": "In our tests against measurements, in r²SCAN, electronic permittivities under 5, in transition metals' compounds, were typically 10% off (4 crystals), and static ones under 20 were 4% off (85, mostly measured at room temperature), but no tested crystal was molecular or hydrogen-bonded."}, "notes": ["Harmonic stretches of bonds to H lie several per cent above the real ones.", "Any group that turns in the real crystal, and would add to the static permittivity, is held here in one orientation.", "The indices and the reflectance, at normal incidence, hold well below the gap and above the vibrations, and the polarisability is by Clausius and Mossotti's relation. A single permittivity is a mean over directions, and the single index and the reflectance follow from the mean electronic permittivity. The principal indices are listed lowest first, and the birefringence is their spread.", "Tensors have x along a and y in the plane of a and b, and a Born tensor is that of the atom at its site's listed position, with a row for each direction of the field. An element's sites are numbered in the structure's order.", "The listed frequencies are harmonic, at Γ and transverse, with each degenerate set given once. Stability away from Γ wasn't calculated.", "The remaining notes are on the crystal's structure and ground state.", "The gap in r²SCAN is typically 20 to 30% too narrow, by our tests."], "structure": {"cell": {"a": 6.775, "b": 7.081, "c": 7.476, "alpha": 104.43, "beta": 93.29, "gamma": 92.39}, "sites": [["Ca", "2i", 0.1598, 0.0867, 0.3315], ["Sc", "2i", 0.146, 0.5953, 0.359], ["H", "2i", 0.4707, 0.8372, 0.3057], ["Si", "2i", 0.1318, 0.2601, 0.9566], ["Si", "2i", 0.3232, 0.9119, 0.7442], ["Si", "2i", 0.358, 0.4781, 0.7227], ["O", "2i", 0.0629, 0.7604, 0.1828], ["O", "2i", 0.1008, 0.3274, 0.1742], ["O", "2i", 0.1654, 0.8745, 0.5656], ["O", "2i", 0.1712, 0.4214, 0.5641], ["O", "2i", 0.2171, 0.0391, 0.9227], ["O", "2i", 0.2969, 0.4048, 0.9023], ["O", "2i", 0.3991, 0.7138, 0.7861], ["O", "2i", 0.4461, 0.628, 0.3513], ["O", "2i", 0.4733, 0.9734, 0.2886]], "relaxed_in": "r²SCAN", "starting_structure": "a calculated one from the Materials Project"}, "values": {"static_permittivity": 8.01, "electronic_permittivity": 2.87, "ionic_permittivity": 5.14, "refractive_index": 1.69, "principal_refractive_indices": [1.673, 1.69, 1.717], "birefringence": 0.044, "reflectance_below_the_gap": 0.066, "electronic_polarisability_Å3_per_formula_unit": 15.9, "static_permittivity_tensor": [[7.6, 0.35, 0.06], [0.35, 8.44, 0.26], [0.06, 0.26, 7.98]], "electronic_permittivity_tensor": [[2.86, -0.02, 0.01], [-0.02, 2.94, 0], [0.01, 0, 2.8]], "born_charges_e": [{"site": "Ca", "mean": 2.45, "tensor": [[2.45, -0.07, -0.04], [-0.08, 2.75, 0.03], [-0.06, -0.05, 2.16]]}, {"site": "Sc", "mean": 3.67, "tensor": [[3.78, -0.11, 0.19], [0.07, 3.67, 0.01], [0.07, 0.16, 3.57]]}, {"site": "H", "mean": 0.8, "tensor": [[0.34, 0.25, -0.07], [0.1, 1.69, -0.22], [-0.03, -0.16, 0.37]]}, {"site": "Si1", "mean": 3.32, "tensor": [[2.99, -0.01, 0.14], [-0.17, 3.14, 0.03], [-0.15, 0, 3.82]]}, {"site": "Si2", "mean": 3.25, "tensor": [[3.23, 0.01, -0.09], [-0.09, 3.42, 0.36], [0.02, 0.2, 3.09]]}, {"site": "Si3", "mean": 3.35, "tensor": [[3.72, -0.23, -0.19], [-0.12, 3.32, -0.23], [0.14, -0.22, 3.02]]}, {"site": "O1", "mean": -1.94, "tensor": [[-1.73, 0.32, -0.72], [0.25, -2.05, 0.34], [-0.59, 0.37, -2.03]]}, {"site": "O2", "mean": -1.98, "tensor": [[-1.19, 0, 0.09], [0.04, -2.02, -0.38], [0.14, -0.44, -2.74]]}, {"site": "O3", "mean": -1.91, "tensor": [[-1.76, 0.04, -0.25], [0.04, -1.8, -0.35], [-0.24, -0.33, -2.17]]}, {"site": "O4", "mean": -2.0, "tensor": [[-2.3, -0.03, -0.3], [-0.08, -1.71, 0.27], [-0.29, 0.3, -2.0]]}, {"site": "O5", "mean": -1.83, "tensor": [[-1.53, 0.44, 0.38], [0.53, -2.05, -0.54], [0.41, -0.45, -1.9]]}, {"site": "O6", "mean": -1.76, "tensor": [[-1.69, -0.53, 0.44], [-0.5, -1.74, 0.61], [0.39, 0.57, -1.83]]}, {"site": "O7", "mean": -1.75, "tensor": [[-1.3, 0.22, -0.08], [0.23, -2.79, -0.11], [-0.13, -0.08, -1.15]]}, {"site": "O8", "mean": -2.04, "tensor": [[-3.11, 0.11, 0.33], [0.15, -1.79, 0.06], [0.21, 0.02, -1.2]]}, {"site": "O9", "mean": -1.63, "tensor": [[-1.89, -0.39, 0.18], [-0.35, -2.04, 0.11], [0.11, 0.11, -0.98]]}], "infrared_active_frequencies_cm-1": [109, 124, 145, 167, 187, 201, 217, 230, 240, 260, 267, 289, 296, 313, 331, 335, 379, 388, 395, 430, 441, 456, 481, 496, 514, 532, 549, 658, 724, 746, 795, 843, 899, 923, 934, 974, 998, 1026, 1080, 1118, 1267, 2929], "permittivity_that_each_adds": [0.21, 0.44, 0.18, 0.11, 0.39, 0.04, 0.12, 0.16, 0.04, 0.12, 0.26, 0.11, 0.41, 0.04, 0.32, 0.15, 0.26, 0.02, 0.03, 0.29, 0.17, 0.02, 0.34, 0.02, 0.04, 0.01, 0.06, 0.03, 0.03, 0.01, 0.03, 0.1, 0.05, 0.18, 0.07, 0.03, 0.06, 0.05, 0.09, 0.03, 0.02, 0.03], "other_optical_frequencies_cm-1": [105, 110, 119, 125, 149, 150, 175, 198, 207, 217, 224, 244, 255, 271, 290, 303, 305, 322, 337, 375, 389, 394, 413, 454, 474, 488, 499, 517, 549, 558, 662, 733, 756, 811, 867, 898, 923, 953, 984, 992, 1011, 1081, 1126, 1260, 2937], "highest_polar_longitudinal_frequency_cm-1": 2982}, "ground_state": {"method": "r²SCAN", "program": "dft", "energy_above_hull_meV_per_atom": 0, "magnetic_order": "none"}, "notes_on_the_results": {"notes": ["Of the 5.14 that the ions add to the mean permittivity, 0.44 comes from the vibration at 124 cm⁻¹ (kinetic energy 61% Ca and 27% O) and 0.41 from that at 296 cm⁻¹ (51% O, 32% Sc and 10% Ca). The lowest vibration that adds 0.1 or more is at 109 cm⁻¹ (63% O, 18% Ca and 13% Si), and adds 0.21. The polar vibrations' mean frequency, weighted by what each adds and taken over inverse squares, is 227 cm⁻¹.", "The lowest optical vibration's kinetic energy is 48% O, 33% Si and 15% Ca, and the highest one's 93% H.", "The structure's symmetry forbids piezoelectricity."]}, "run_times": {"this_property": ["r²SCAN DFPT Γ-point phonons, permittivity and Born charges with their ground state (30 atoms, 36 k-points, further k-points of its own for the field's response): 70 s on 16 vCPUs (Intel Xeon)."]}}